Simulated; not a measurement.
{"material": "Ba₀.₅Sr₀.₅ZrO₃/BiLuO₃ on Ba₀.₅Sr₀.₅ZrO₃(001)", "family": "junctions of perovskite oxides", "design": {"substrate": "Ba0.5Sr0.5ZrO3", "face": "001", "first": "Ba0.5Sr0.5ZrO3", "second": "BiLuO3"}, "junction": "Ba₀.₅Sr₀.₅ZrO₃/BiLuO₃ on Ba₀.₅Sr₀.₅ZrO₃(001)", "structure": "perovskite", "substrate": "Ba₀.₅Sr₀.₅ZrO₃", "face": "(001)", "method": {"program": "dft", "version": "0.2.0 for most permittivities and relaxations of superlattices", "settings": "PAW at 520 eV. Each layer is relaxed in r²SCAN as a strained bulk crystal. Its band edges are those of a dielectric-dependent hybrid, which is PBE0 with its share of exact exchange set once to the inverse of the layer's electronic permittivity in r²SCAN. r²SCAN adds the shifts from a finer k-mesh and from spin–orbit coupling. The potentials at the atoms of an r²SCAN superlattice line up the two layers, whose middles are held while the interfaces relax, and the barriers are the mean of its two interfaces'."}, "check_against_measurements": {"summary": "The barrier for holes was compared with five measured junctions (Schafranek et al., 2011; Treske et al., 2015; Baniecki et al., 2017; Kim et al., 2019; Hoffmann et al., 2026), which are too few for a verdict. Two of the five are photoemission values that their authors think 0.3 and 0.4 eV too small, and two more junctions were left out since laboratories disagree. Its mean error was 0.58 eV in a value, more than the measured values' mean size of 0.34 eV, and 0.43 eV in a change between two junctions, which beats predicting no change (0.73 eV) only through one of the five. Two barriers calculated as 1.1 eV were measured as 0.16 and 0.30 eV, and one calculated as −0.54 eV as 0.15 eV. HSE06, which hadn't been chosen beforehand, did better on the same five, with 0.37 eV in a value and 0.16 eV in a change. The barrier for electrons did worse than predicting no change, with a mean error of 1.2 eV on six junctions, whose values were derived from valence offsets and gaps, or from tunnelling fits that their authors call underestimates (Kim et al., 2017 and 2019; Cho et al., 2021). Alloys and the gaps are unchecked.", "properties": {"barrier for holes": {"bar": "missed, with too few cases, an error in a change of 0.43 eV, against a bar of 0.35 and 0.73 for predicting no change, and an error in a value of 0.58 eV, against a bar of 0.17", "least_change_taken_as_resolved": "0.75 eV"}}, "failed": {"barrier for electrons": "an error in a change of 0.83 eV, against a bar of 0.13 and 0.27 for predicting no change"}}, "warnings": "An alloy is one small ordered cell, the interfaces are undoped, and the atoms don't vibrate. Whether a layer could be grown, or would relax its strain, separate or take another structure, is untested. Each bulk layer keeps a centre of inversion, so a ferroelectric is calculated unpolarised. The superlattice's free planes can polarise. In five junctions with a titanate, barring their moves in the plane changed the r²SCAN line-up by up to 0.05 eV. Relaxed in the DFT code's r²SCAN, eleven alloys' lattice constants lay from 0.1% below to 0.8% above the interpolated ones, so an alloy's strains can be out by that much. Two B cations in equal amounts are in rock-salt order, whose gap may be far from a random alloy's. The layers share an AO plane at one interface and a BO₂ plane at the other, and the barriers are the mean of the two. Those planes leave no charge even where the cations' valences differ, so any electron gas is left out.", "definitions": "The barrier for electrons is the second layer's conduction edge less the first's, and that for holes is the first's valence edge less the second's. Of the four methods, the last is the result, and the only one that the check against measurements speaks of. The substrate only sets the lattice in the plane. Strain is positive under tension, against a lattice that in an alloy is interpolated linearly between calculated ones.", "barriers_from_the_first_layer_into_the_second_eV": {"r²SCAN": {"electrons": -0.077, "holes": -0.681}, "HSE06": {"electrons": -0.176, "holes": -0.938}, "dielectric-dependent hybrid": {"electrons": -0.296, "holes": -1.129}, "that hybrid with spin–orbit coupling": {"electrons": -0.819, "holes": -1.121}}, "calculated_alignment": "straddling (type I)", "layers": [{"material": "Ba₀.₅Sr₀.₅ZrO₃", "is_an_ordered_model_of_an_alloy": true, "strains_along_the_cell_vectors_in_the_plane_percent": [0.0, 0.0], "principal_strains_in_the_plane_percent": [0.0, 0.0], "strain_along_the_growth_percent": 0.06, "mean_bonds_A": {"Zr–O": 2.102}, "mean_B_O_B_angles_degrees": {"in the plane": 164.9, "across the plane": 162.2}, "electronic_permittivity_r2scan": 4.37, "share_of_exact_exchange": 0.229, "orbitals_of_the_edges_r2scan": {"valence": {"O 2p": 0.995}, "conduction": {"O 2p": 0.019, "Zr 4d": 0.981}}, "gap_eV": {"r²SCAN": 3.962, "HSE06": 4.942, "dielectric-dependent hybrid": 5.503, "that hybrid with spin–orbit coupling": 5.496}, "structure_before_relaxing_A": {"symbols": ["O", "O", "O", "O", "O", "O", "O", "O", "O", "O", "O", "O", "Zr", "Zr", "Zr", "Zr", "Ba", "Sr", "Ba", "Sr"], "cell": [[5.88, 0.0, 0.0], [0.0, 5.88, 0.0], [0.0, 0.0, 8.315]], "positions": [[1.323, 1.617, -0.207889], [4.263, 1.323, 0.207889], [1.617, 4.557, -0.207889], [4.557, 4.263, 0.207889], [0.29398, 0.0, 2.07875], [2.64602, 2.94, 2.07875], [1.323, 1.617, 4.365389], [4.263, 1.323, 3.949611], [1.617, 4.557, 4.365389], [4.557, 4.263, 3.949611], [-0.29398, 0.0, 6.23625], [3.23398, 2.94, 6.23625], [0.0, 0.0, 0.0], [2.94, 2.94, 0.0], [0.0, 0.0, 4.1575], [2.94, 2.94, 4.1575], [2.94, 0.0, 2.07875], [0.0, 2.94, 2.07875], [2.94, 0.0, 6.23625], [0.0, 2.94, 6.23625]]}, "structure_after_relaxing_A": {"symbols": ["O", "O", "O", "O", "O", "O", "O", "O", "O", "O", "O", "O", "Zr", "Zr", "Zr", "Zr", "Ba", "Sr", "Ba", "Sr"], "cell": [[5.88, 0.0, 0.0], [0.0, 5.88, 0.0], [0.0, 0.0, 8.320197]], "positions": [[1.317012, 1.623111, 8.009708], [4.28712, 1.347071, 0.016432], [1.59288, 4.532929, 8.303765], [4.562988, 4.256889, 0.31049], [0.19036, 0.260684, 2.080049], [2.66041, 2.770754, 2.080049], [1.317012, 1.623111, 4.470588], [4.28712, 1.347071, 4.143666], [1.59288, 4.532929, 4.176531], [4.562988, 4.256889, 3.849609], [5.68964, -0.260684, 6.240148], [3.21959, 3.109246, 6.240148], [-0.0, 0.0, 0.0], [2.94, 2.94, 0.0], [-0.0, 0.0, 4.160099], [2.94, 2.94, 4.160099], [2.973839, -0.037858, 2.080049], [0.04329, 2.884659, 2.080049], [2.906161, 0.037858, 6.240148], [-0.04329, 2.995341, 6.240148]]}}, {"material": "BiLuO₃", "is_an_ordered_model_of_an_alloy": false, "strains_along_the_cell_vectors_in_the_plane_percent": [-0.07, -0.07], "principal_strains_in_the_plane_percent": [-0.07, -0.07], "strain_along_the_growth_percent": -0.33, "mean_bonds_A": {"Lu–O": 2.231}, "mean_B_O_B_angles_degrees": {"in the plane": 138.0, "across the plane": 135.6}, "electronic_permittivity_r2scan": 5.44, "share_of_exact_exchange": 0.184, "orbitals_of_the_edges_r2scan": {"valence": {"O 2p": 0.77, "Lu 4f": 0.031, "Bi 6s": 0.181, "Bi 6p": 0.014}, "conduction": {"O 2s": 0.154, "O 2p": 0.152, "Lu 5s": 0.006, "Lu 6s": 0.025, "Lu 5d": 0.136, "Bi 6p": 0.526}}, "gap_eV": {"r²SCAN": 3.203, "HSE06": 3.828, "dielectric-dependent hybrid": 4.078, "that hybrid with spin–orbit coupling": 3.557}, "structure_before_relaxing_A": {"symbols": ["O", "O", "O", "O", "O", "O", "O", "O", "O", "O", "O", "O", "Lu", "Lu", "Lu", "Lu", "Bi", "Bi", "Bi", "Bi"], "cell": [[5.88, 0.0, 0.0], [0.0, 5.88, 0.0], [0.0, 0.0, 8.324396]], "positions": [[1.323, 1.617, -0.208116], [4.263, 1.323, 0.208116], [1.617, 4.557, -0.208116], [4.557, 4.263, 0.208116], [0.293992, 0.0, 2.081099], [2.646008, 2.94, 2.081099], [1.323, 1.617, 4.370314], [4.263, 1.323, 3.954082], [1.617, 4.557, 4.370314], [4.557, 4.263, 3.954082], [-0.293992, 0.0, 6.243297], [3.233992, 2.94, 6.243297], [0.0, 0.0, 0.0], [2.94, 2.94, 0.0], [0.0, 0.0, 4.162198], [2.94, 2.94, 4.162198], [2.94, 0.0, 2.081099], [0.0, 2.94, 2.081099], [2.94, 0.0, 6.243297], [0.0, 2.94, 6.243297]]}, "structure_after_relaxing_A": {"symbols": ["O", "O", "O", "O", "O", "O", "O", "O", "O", "O", "O", "O", "Lu", "Lu", "Lu", "Lu", "Bi", "Bi", "Bi", "Bi"], "cell": [[5.88, 0.0, 0.0], [0.0, 5.88, 0.0], [0.0, 0.0, 8.293386]], "positions": [[1.034978, 1.871999, 7.759153], [3.974978, 1.068001, 0.534233], [1.905022, 4.811999, 7.759153], [4.845022, 4.008001, 0.534233], [0.812046, 0.236944, 2.073347], [2.127954, 3.176944, 2.073347], [1.034978, 1.871999, 4.680926], [3.974978, 1.068001, 3.61246], [1.905022, 4.811999, 4.680926], [4.845022, 4.008001, 3.61246], [5.067954, -0.236944, 6.22004], [3.752046, 2.703056, 6.22004], [0.0, 0.0, -0.0], [2.94, 2.94, -0.0], [-0.0, 0.0, 4.146693], [2.94, 2.94, 4.146693], [2.990357, -0.191969, 2.073347], [-0.050357, 2.748031, 2.073347], [2.889643, 0.191969, 6.22004], [0.050357, 3.131969, 6.22004]]}}], "superlattice": {"thicknesses_A": {"Ba₀.₅Sr₀.₅ZrO₃": 22.9, "BiLuO₃": 27.0}, "atoms_held": [1, 3, 6, 8, 11, 14, 17, 20, 23, 26, 29, 31, 34, 36, 39, 42, 45, 48, 51, 53, 56, 59, 63, 66, 70, 73, 76, 79, 82, 85, 89, 92, 95, 98, 102, 105, 108, 111, 115, 118], "structure_before_relaxing_A": {"symbols": ["O", "O", "O", "O", "O", "O", "O", "O", "O", "O", "O", "O", "O", "O", "O", "O", "O", "O", "O", "O", "O", "O", "O", "O", "O", "O", "O", "O", "O", "O", "O", "O", "O", "Zr", "Zr", "Zr", "Zr", "Zr", "Zr", "Zr", "Zr", "Zr", "Zr", "Zr", "Ba", "Ba", "Ba", "Sr", "Sr", "Sr", "Ba", "Ba", "Sr", "Sr", "Sr", "O", "O", "O", "O", "O", "O", "O", "O", "O", "O", "O", "O", "O", "O", "O", "O", "O", "O", "O", "O", "O", "O", "O", "O", "O", "O", "O", "O", "O", "O", "O", "O", "O", "O", "O", "O", "O", "O", "O", "Lu", "Lu", "Lu", "Lu", "Lu", "Lu", "Lu", "Lu", "Lu", "Lu", "Lu", "Lu", "Lu", "Bi", "Bi", "Bi", "Bi", "Bi", "Bi", "Bi", "Bi", "Bi", "Bi", "Bi", "Bi", "Bi"], "cell": [[5.88, 0.0, 0.0], [0.0, 5.88, 0.0], [0.0, 0.0, 49.834046]], "positions": [[1.317012, 1.623111, 49.523557], [1.317012, 1.623111, 8.009708], [1.317012, 1.623111, 16.329905], [4.28712, 1.347071, 8.336629], [4.28712, 1.347071, 16.656826], [1.59288, 4.532929, 49.817614], [1.59288, 4.532929, 8.303765], [1.59288, 4.532929, 16.623962], [4.562988, 4.256889, 8.630687], [4.562988, 4.256889, 16.950884], [0.19036, 0.260684, 2.080049], [0.19036, 0.260684, 10.400246], [0.19036, 0.260684, 18.720443], [2.66041, 2.770754, 2.080049], [2.66041, 2.770754, 10.400246], [2.66041, 2.770754, 18.720443], [1.317012, 1.623111, 4.470588], [1.317012, 1.623111, 12.790785], [1.317012, 1.623111, 21.110982], [4.28712, 1.347071, 4.143666], [4.28712, 1.347071, 12.463863], [4.28712, 1.347071, 20.78406], [1.59288, 4.532929, 4.176531], [1.59288, 4.532929, 12.496728], [1.59288, 4.532929, 20.816925], [4.562988, 4.256889, 3.849609], [4.562988, 4.256889, 12.169806], [4.562988, 4.256889, 20.490003], [5.68964, 5.619316, 6.240148], [5.68964, 5.619316, 14.560345], [3.21959, 3.109246, 6.240148], [3.21959, 3.109246, 14.560345], [3.21959, 3.109246, 22.880542], [0.0, 0.0, -0.0], [0.0, 0.0, 8.320197], [0.0, 0.0, 16.640394], [2.94, 2.94, 8.320197], [2.94, 2.94, 16.640394], [0.0, 0.0, 4.160099], [0.0, 0.0, 12.480296], [0.0, 0.0, 20.800493], [2.94, 2.94, 4.160099], [2.94, 2.94, 12.480296], [2.94, 2.94, 20.800493], [2.973839, 5.842142, 2.080049], [2.973839, 5.842142, 10.400246], [2.973839, 5.842142, 18.720443], [0.04329, 2.884659, 2.080049], [0.04329, 2.884659, 10.400246], [0.04329, 2.884659, 18.720443], [2.906161, 0.037858, 6.240148], [2.906161, 0.037858, 14.560345], [5.83671, 2.995341, 6.240148], [5.83671, 2.995341, 14.560345], [5.83671, 2.995341, 22.880542], [1.034978, 1.871999, 24.419655], [1.034978, 1.871999, 32.713041], [1.034978, 1.871999, 41.006427], [3.974978, 1.068001, 25.488121], [3.974978, 1.068001, 33.781507], [3.974978, 1.068001, 42.074893], [3.974978, 1.068001, 0.534233], [1.905022, 4.811999, 24.419655], [1.905022, 4.811999, 32.713041], [1.905022, 4.811999, 41.006427], [4.845022, 4.008001, 25.488121], [4.845022, 4.008001, 33.781507], [4.845022, 4.008001, 42.074893], [4.845022, 4.008001, 0.534233], [0.812046, 0.236944, 27.027235], [0.812046, 0.236944, 35.320621], [0.812046, 0.236944, 43.614007], [2.127954, 3.176944, 27.027235], [2.127954, 3.176944, 35.320621], [2.127954, 3.176944, 43.614007], [1.034978, 1.871999, 29.634814], [1.034978, 1.871999, 37.9282], [1.034978, 1.871999, 46.221586], [3.974978, 1.068001, 28.566348], [3.974978, 1.068001, 36.859734], [3.974978, 1.068001, 45.15312], [1.905022, 4.811999, 29.634814], [1.905022, 4.811999, 37.9282], [1.905022, 4.811999, 46.221586], [4.845022, 4.008001, 28.566348], [4.845022, 4.008001, 36.859734], [4.845022, 4.008001, 45.15312], [5.067954, 5.643056, 22.880542], [5.067954, 5.643056, 31.173928], [5.067954, 5.643056, 39.467314], [5.067954, 5.643056, 47.7607], [3.752046, 2.703056, 31.173928], [3.752046, 2.703056, 39.467314], [3.752046, 2.703056, 47.7607], [0.0, 0.0, 24.953888], [0.0, 0.0, 33.247274], [0.0, 0.0, 41.54066], [2.94, 2.94, 24.953888], [2.94, 2.94, 33.247274], [2.94, 2.94, 41.54066], [2.94, 2.94, -0.0], [0.0, 0.0, 29.100581], [0.0, 0.0, 37.393967], [0.0, 0.0, 45.687353], [2.94, 2.94, 29.100581], [2.94, 2.94, 37.393967], [2.94, 2.94, 45.687353], [2.990357, 5.688031, 27.027235], [2.990357, 5.688031, 35.320621], [2.990357, 5.688031, 43.614007], [5.829643, 2.748031, 27.027235], [5.829643, 2.748031, 35.320621], [5.829643, 2.748031, 43.614007], [2.889643, 0.191969, 22.880542], [2.889643, 0.191969, 31.173928], [2.889643, 0.191969, 39.467314], [2.889643, 0.191969, 47.7607], [0.050357, 3.131969, 31.173928], [0.050357, 3.131969, 39.467314], [0.050357, 3.131969, 47.7607]]}, "structure_after_relaxing_A": {"symbols": ["O", "O", "O", "O", "O", "O", "O", "O", "O", "O", "O", "O", "O", "O", "O", "O", "O", "O", "O", "O", "O", "O", "O", "O", "O", "O", "O", "O", "O", "O", "O", "O", "O", "Zr", "Zr", "Zr", "Zr", "Zr", "Zr", "Zr", "Zr", "Zr", "Zr", "Zr", "Ba", "Ba", "Ba", "Sr", "Sr", "Sr", "Ba", "Ba", "Sr", "Sr", "Sr", "O", "O", "O", "O", "O", "O", "O", "O", "O", "O", "O", "O", "O", "O", "O", "O", "O", "O", "O", "O", "O", "O", "O", "O", "O", "O", "O", "O", "O", "O", "O", "O", "O", "O", "O", "O", "O", "O", "O", "Lu", "Lu", "Lu", "Lu", "Lu", "Lu", "Lu", "Lu", "Lu", "Lu", "Lu", "Lu", "Lu", "Bi", "Bi", "Bi", "Bi", "Bi", "Bi", "Bi", "Bi", "Bi", "Bi", "Bi", "Bi", "Bi"], "cell": [[5.88, 0.0, 0.0], [0.0, 5.88, 0.0], [0.0, 0.0, 49.834046]], "positions": [[1.091116, 1.776828, 49.346101], [1.317012, 1.623111, 8.009708], [1.32386, 1.611354, 16.325601], [4.28712, 1.347071, 8.336629], [4.311347, 1.378023, 16.729392], [1.820081, 4.837994, 49.381286], [1.59288, 4.532929, 8.303765], [1.579665, 4.519451, 16.551133], [4.562988, 4.256889, 8.630687], [4.533001, 4.275435, 16.947262], [0.291177, 0.178463, 2.049305], [0.19036, 0.260684, 10.400246], [0.304126, 0.154456, 18.713398], [2.535823, 2.897818, 2.101859], [2.66041, 2.770754, 10.400246], [2.564485, 2.829808, 18.734962], [1.334218, 1.571126, 4.466611], [1.317012, 1.623111, 12.790785], [1.501024, 1.467462, 21.216894], [4.321597, 1.373109, 4.040677], [4.28712, 1.347071, 12.463863], [4.471254, 1.488561, 20.46807], [1.536228, 4.480956, 4.297929], [1.59288, 4.532929, 12.496728], [1.539883, 4.434591, 21.030818], [4.519686, 4.276993, 3.865973], [4.562988, 4.256889, 12.169806], [4.540086, 4.307769, 20.416223], [5.650665, 5.650166, 6.238814], [5.68964, 5.619316, 14.560345], [3.237719, 3.071307, 6.240251], [3.21959, 3.109246, 14.560345], [3.506175, 2.704164, 22.83007], [-0.07325, -0.000427, -0.010456], [0.0, 0.0, 8.320197], [0.002884, -0.011752, 16.652848], [2.94, 2.94, 8.320197], [2.91825, 2.946817, 16.644534], [-0.006135, -0.034035, 4.167827], [0.0, 0.0, 12.480296], [-0.02659, 0.016541, 20.818457], [2.913561, 2.923147, 4.152038], [2.94, 2.94, 12.480296], [3.009044, 2.983637, 20.787052], [2.949825, 5.789854, 2.119998], [2.973839, 5.842142, 10.400246], [2.959684, 5.861694, 18.732033], [-0.001889, 2.794213, 2.187792], [0.04329, 2.884659, 10.400246], [-0.013284, 2.864215, 18.667082], [2.908788, 0.031173, 6.24943], [2.906161, 0.037858, 14.560345], [5.841177, 2.991129, 6.251316], [5.83671, 2.995341, 14.560345], [5.957472, 3.130895, 22.750626], [1.342967, 1.650055, 24.294019], [1.034978, 1.871999, 32.713041], [1.040975, 1.869052, 40.996491], [3.954585, 1.020859, 25.335266], [3.974978, 1.068001, 33.781507], [3.981542, 1.074033, 42.079009], [4.155398, 1.142991, 0.212817], [1.843889, 4.757165, 24.431514], [1.905022, 4.811999, 32.713041], [1.902427, 4.80895, 40.994237], [4.932034, 3.941403, 25.406808], [4.845022, 4.008001, 33.781507], [4.849291, 4.00955, 42.068983], [4.827564, 4.113016, 0.354632], [0.819033, 0.259729, 27.028375], [0.812046, 0.236944, 35.320621], [0.83041, 0.247044, 43.612908], [2.125692, 3.191738, 27.027563], [2.127954, 3.176944, 35.320621], [2.116323, 3.186317, 43.604628], [1.038573, 1.880001, 29.632999], [1.034978, 1.871999, 37.9282], [1.063933, 1.86429, 46.263081], [3.980677, 1.088879, 28.504225], [3.974978, 1.068001, 36.859734], [3.986542, 1.078188, 45.161733], [1.902612, 4.818235, 29.633842], [1.905022, 4.811999, 37.9282], [1.91137, 4.822872, 46.251796], [4.857592, 4.014101, 28.547249], [4.845022, 4.008001, 36.859734], [4.852241, 4.023744, 45.142943], [5.353198, 5.70899, 22.815626], [5.062942, 5.648631, 31.164369], [5.067954, 5.643056, 39.467314], [5.142207, 5.648007, 47.766617], [3.755108, 2.706334, 31.165875], [3.752046, 2.703056, 39.467314], [3.742685, 2.712982, 47.706218], [0.024783, -0.017658, 24.903903], [0.0, 0.0, 33.247274], [0.008714, 0.002544, 41.543104], [2.9601, 3.012663, 24.934453], [2.94, 2.94, 33.247274], [2.937364, 2.944391, 41.540765], [2.999539, 2.970053, -0.021951], [-0.004954, 0.012502, 29.090243], [0.0, 0.0, 37.393967], [0.031156, 0.000839, 45.688247], [2.942749, 2.950506, 29.092807], [2.94, 2.94, 37.393967], [2.930627, 2.960145, 45.67531], [2.965193, 5.719659, 26.965419], [2.990357, 5.688031, 35.320621], [3.010835, 5.701473, 43.627919], [5.838769, 2.760651, 27.032244], [5.829643, 2.748031, 35.320621], [5.820074, 2.754481, 43.61372], [2.772047, 0.44511, 23.020827], [2.880904, 0.192216, 31.176503], [2.889643, 0.191969, 39.467314], [2.906337, 0.228133, 47.803182], [0.053254, 3.136075, 31.174999], [0.050357, 3.131969, 39.467314], [0.0426, 3.105092, 47.817936]]}}, "run_times": ["r²SCAN relaxation of a strained layer in the DFT code, 4 runs (20 atoms): 50 to 255 s each on 16 vCPUs (AMD EPYC, Intel Xeon).", "r²SCAN bands and permittivity of a strained layer in the DFT code, 2 runs (20 atoms): 72 to 205 s each on 16 vCPUs (AMD EPYC, Intel Xeon).", "r²SCAN, HSE06, dielectric-dependent hybrid and spin–orbit levels of a strained layer in the DFT code, 2 runs (20 atoms): 147 to 731 s each on 16 vCPUs (AMD EPYC, Intel Xeon).", "r²SCAN relaxation of the superlattice (120 atoms): 478 s on 16 vCPUs (Intel Xeon)."]}